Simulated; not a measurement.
{"formula": "Cr5Ge3", "space_group": "I4/mcm", "property": "relaxed structure and ground state", "method": {"name": "vdW-DF3-opt2", "program": "VASP 6.6.1", "in_general": "The crystal is relaxed with density functional theory in VASP, a plane-wave PAW code, using vdW-DF3-opt2, a nonlocal van der Waals functional, with spin. DFT starts from a learned potential's guess (PET-MAD or PET-OMat) where that lies near the starting structure, and from the starting structure too where the guess goes far. A few collinear magnetic orders are tried wherever a moment survives, and the relaxation keeps the starting symmetry unless such an order lowers it. All this is at 0 K, for perfectly ordered crystals, without zero-point energy, spin–orbit coupling or a Hubbard U. VASP gives the energies, forces and stresses, and our own optimiser moves the atoms and the cell, with the stress corrected for the finite cutoff.", "caveats": ["This functional's exchange is a GGA's, which makes a magnetic insulator's gap far too narrow, or closes it. In our test rev-vdW-DF2 gave NiCl₂ 1.0 eV, where HSE06 gave 4.2."]}, "notes": ["This functional's exchange is a GGA's, which makes a magnetic insulator's gap far too narrow, or closes it. In our test rev-vdW-DF2 gave NiCl₂ 1.0 eV, where HSE06 gave 4.2."], "values": {"volume_Å3_per_atom": 12.53, "density_g_per_cm3": 7.92, "formation_energy_eV_per_atom": 0.017, "band_gap_eV": 0.0, "magnetic_order": "antiferromagnetic", "net_spin_moment_μB_per_formula_unit": 0.0, "largest_atomic_spin_moment_μB": 0.51}, "structure": {"cell": {"a": 9.259, "c": 4.677}, "sites": [["Cr", "4b", 0, 0.5, 0.25], ["Cr", "16k", 0.0788, 0.2351, 0], ["Ge", "4a", 0, 0, 0.25], ["Ge", "8h", 0.1662, 0.6662, 0]], "relaxed_in": "vdW-DF3-opt2", "starting_structure": "a calculated one from the Materials Project", "before_relaxation": {"space_group": "I4/mcm", "cell": {"a": 9.321, "c": 4.717}, "sites": [["Cr", "4b", 0, 0.5, 0.25], ["Cr", "16k", 0.0782, 0.2351, 0], ["Ge", "4a", 0, 0, 0.25], ["Ge", "8h", 0.1666, 0.6666, 0]]}}, "notes_on_the_results": {"notes": ["Relaxed Cr₅Ge₃: space group I4/mcm, 16 atoms in the primitive cell, 12.53 Å³ per atom, 7.92 g/cm³", "Neighbours: Cr1 has 10 Cr (2 at 2.34 and 8 at 2.81 Å) and 4 Ge at 2.47 Å. Cr2 has 5 Cr (1 at 2.44, 2 at 2.76 and 2 at 2.81 Å) and 6 Ge (2 at 2.45, 2 at 2.58 and 2 at 2.64 Å). Ge1 has 2 Ge at 2.34 Å (180° apart) and 8 Cr at 2.58 Å. Ge2 has 10 Cr (4 at 2.45, 2 at 2.47 and 4 at 2.64 Å).", "Formation energy: 0.017 eV per atom, from antiferromagnetic bcc Cr (space group Im-3m) and Ge (space group Fd-3m).", "Magnetism: undecided, since the lowest states are too close to rank with confidence. The results here are for one of them, which is antiferromagnetic, with no net moment. Spins are opposed in all of the Cr2–Cr2 pairs at 2.44 Å and in all at 2.76 Å. The moments within atomic spheres, whose radii are about 0.4 of each atom's shortest bond and so grow with it, are Cr2 ±0.51 μB. DFT often gives a metal weak moments that the real one lacks, so these may not be real.", "This is the lowest state found from 82 collinear starts. On the structure relaxed from parallel spins, rougher runs with fewer k-points give the states these energies in meV per magnetic atom, by the share of pairs that are opposed: this order (all of Cr2–Cr2 at 2.42 Å, all at 2.76 Å, all at 3.10 Å and none at 3.25 Å), −0.1; all of Cr2–Cr2 at 2.42 Å, all at 2.76 Å, none at 3.10 Å and 1/3 at 3.25 Å (0.2 to 0.5 μB on only half of the Cr), −0.1; all of Cr2–Cr2 at 2.42 Å, half at 2.76 Å, none at 3.10 Å and half at 3.25 Å (0.3 μB on only 4/5 of the Cr), −0.1; no moments, 0. With each relaxed and with the full k-points, this state lies 0.5 meV per magnetic atom below the state without moments. The list leaves out further states, from −0.1 up. The atoms that count as magnetic here are 4/5 of the Cr.", "Band gap (vdW-DF3-opt2): none, so it is a metal. The density of states at the Fermi level, averaged over about 0.1 eV, is 0.90 per eV per atom."]}, "run_times": {"this_calculation": ["VASP, vdW-DF3-opt2 single point, 87 runs: from 92 s (16 atoms, 24 k-points, spin-polarised, light settings) to 62 min (32 atoms, 80 k-points, spin-polarised, light settings) on 32 vCPUs, summing to 17 h.", "The learned potential PET-OMat, finite-difference Hessian to precondition DFT's relaxation, 4 runs (16 atoms): 10 to 12 s each on 4 vCPUs (AMD EPYC), summing to 44 s.", "VASP, vdW-DF3-opt2 relaxation, 4 runs (16 atoms): from 5.4 min (160 k-points, 3 steps) to 36 min (160 k-points, spin-polarised, 4 steps) on 32 vCPUs, summing to 76 min.", "VASP, vdW-DF3-opt2 single point with band energies (16 atoms, 320 k-points, bands at 101 k-points, spin-polarised): 14 min on 32 vCPUs (Intel Xeon).", "Together these used 588 vCPU-hours."]}}